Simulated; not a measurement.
{"formula": "Ir3Ge4", "space_group": "C2/m", "property": "Mössbauer parameters", "of": {"nucleus": "193Ir"}, "method": {"name": "r²SCAN", "program": "dft", "known_error": "These runs use's own PAW data, which differ from the ground state's."}, "notes": ["Spin–orbit coupling is left out, which can move the gradients at and beside Ir. In our tests it moved some heavy elements' by next to nothing, and Bi's in Bi₂Se₃ by over half."], "structure": {"cell": {"a": 12.199, "b": 3.59, "c": 6.163, "beta": 114.44}, "sites": [["Ir", "2a", 0, 0, 0], ["Ir", "4i", 0.2551, 0, 0.3049], ["Ge", "4i", 0.1574, 0, 0.843], ["Ge", "4i", 0.403, 0, 0.706]], "relaxed_in": "r²SCAN", "starting_structure": "a calculated one from the Alexandria database"}, "values": {"sites": {"Ir1": {"isomer_shift_mm_per_s": -0.03, "quadrupole_splitting_mm_per_s": 2.92, "Vzz_1e21_V_per_m2": 18.6, "asymmetry": 0.32, "Vzz_axis": "along b"}, "Ir2": {"isomer_shift_mm_per_s": -0.15, "quadrupole_splitting_mm_per_s": 2.45, "Vzz_1e21_V_per_m2": 15.8, "asymmetry": 0.2, "Vzz_axis": "along b"}}, "mean_isomer_shift_mm_per_s": -0.11}, "ground_state": {"method": "r²SCAN", "program": "dft", "energy_above_hull_meV_per_atom": 53, "magnetic_order": "none"}, "notes_on_the_results": {"notes": ["The parameters are for atoms at rest. Velocities are for the γ ray of 73 keV. The splitting has the sign of eQVzz, for the ground level's tabulated quadrupole moment Q of +751 mb (Stone, IAEA, INDC(NDS)-0833, 2021). A site's number counts its element's sites in the structure's order.", "By Löwdin's projections in the DFT code, Ir1's d orbitals hold 8.08 electrons, and dxy + dx²−y² − (dxz + dyz)/2 − dz² is −0.13, with z along the axis of Vzz; Ir2's d orbitals hold 8.09 electrons, and dxy + dx²−y² − (dxz + dyz)/2 − dz² is −0.07, with z along the axis of Vzz. These counts move charge from anions to cations, so they compare only between sites with like neighbours, and to about 0.03 electron. A positive imbalance makes Vzz more positive, but uneven p orbitals, which aren't counted, often outweigh it.", "The isomer shift is against Ir metal, from the density at the nucleus by a straight line that is fitted to the measured shifts of 7 sites. So few sites make the known error itself unsure, and five of them are complex ions, which we calculated in salts of our own choice."]}, "run_times": {"this_property": ["r²SCAN single point with electric field gradients (7 atoms, 3,645 k-points): 57 s on 16 vCPUs (Intel Xeon).", "r²SCAN single point with electric field gradients on a coarser k-mesh as a check (7 atoms, 1,536 k-points): 53 s on 4 vCPUs (Intel Xeon).", "r²SCAN single point (7 atoms, 768 k-points): 10 s on 16 vCPUs (AMD EPYC).", "Together these used 21 vCPU-minutes."]}}